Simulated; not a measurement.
{"formula": "Sr2Al3Ge", "space_group": "Pmm2", "property": "plasma frequency and Fermi velocity", "method": {"name": "r²SCAN", "program": "The DFT code and BoltzTraP2 26.3.1", "known_error": "In our tests on 28 metals, its plasma frequencies missed the measured ones by 13% in the median and were mostly too high, most of all in the magnets Fe and FeSn, at 1.7 and 2.6 times the measured."}, "notes": ["BoltzTraP2 interpolated the bands from 234 irreducible k-points. The sums over the Fermi surface are at 300 K, without spin–orbit coupling. The plasma frequency is Drude's, unscreened. All electrons are taken to have one mean free path λ, which isn't calculated. Correlations that make electrons heavier are left out."], "caution": "The crystal's structure or ground state is in some doubt; see the notes after the results.", "values": {"plasma_frequency_eV": 2.99, "rms_fermi_velocity_1e5_m_per_s": 5.45, "resistivity_times_mean_free_path_1e-16_ohm_m2": 31.0, "lowest_plasma_frequency_eV": 2.83, "highest_plasma_frequency_eV": 3.12, "resistivity_times_mean_free_path_along_best_axis_1e-16_ohm_m2": 28.0, "resistivity_times_mean_free_path_along_worst_axis_1e-16_ohm_m2": 35.4}, "structure": {"cell": {"a": 4.408, "b": 4.818, "c": 7.608}, "sites": [["Sr", "1a", 0, 0, 0], ["Sr", "1c", 0.5, 0, 0.4922], ["Al", "1b", 0, 0.5, 0.3294], ["Al", "1b", 0, 0.5, 0.6658], ["Al", "1d", 0.5, 0.5, 0.8311], ["Ge", "1d", 0.5, 0.5, 0.161]], "relaxed_in": "r²SCAN", "starting_structure": "a calculated one from the Alexandria database"}, "ground_state": {"method": "r²SCAN", "program": "dft", "energy_above_hull_meV_per_atom": 29, "magnetic_order": "none"}, "notes_on_the_results": {"notes": ["The plasma frequency is 3.12 eV along b, 3.00 along a and 2.83 along c, with a root mean square of 2.99. On their own k-mesh, these sums have 0.31 states per eV and atom at the Fermi level.", "The resistivity times λ is 28.0 × 10⁻¹⁶ Ω m² along b, 30.6 along a and 35.4 along c, with a harmonic mean of 31.0.", "The remaining notes are on the crystal's structure and ground state.", "Learned potentials relaxed some other structures of this formula and put them higher, and DFT didn't calculate them, so one may still be lower."]}, "run_times": {"this_property": ["r²SCAN single point with band energies (6 atoms, 280 k-points, bands at 90 k-points): 13 s on 4 vCPUs (AMD EPYC).", "r²SCAN single point with band energies, 2 runs (6 atoms, 280 k-points): 8 s (bands at 234 k-points) and 10 s (bands at 320 k-points) on 16 vCPUs (AMD EPYC).", "BoltzTraP2, band interpolation and Boltzmann transport, 2 runs (6 atoms, 3 bands): 3 s (90 irreducible k-points) and 4 s (234 irreducible k-points) on 4 vCPUs (AMD EPYC).", "Together these used 6.1 vCPU-minutes."]}}